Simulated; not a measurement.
{"formula": "BaAu2SnTe4", "space_group": "I222", "property": "Mössbauer parameters", "of": {"nucleus": "119Sn"}, "method": {"name": "r²SCAN+rVV10", "program": "dft", "known_error": "In our tests its isomer shifts missed 27 measured ones by 0.12 mm/s on average, and its splittings were typically a quarter off, and too large for tin(II)."}, "notes": ["The parameters are for atoms at rest. Velocities are for the γ ray of 23.87 keV. The splitting has the sign of eQVzz, for the excited level's tabulated quadrupole moment Q of −132 mb (Stone, IAEA, INDC(NDS)-0833, 2021).", "The isomer shift is against CaSnO₃ or SnO₂, from the density at the nucleus by a straight line that is fitted to the measured shifts of 27 sites. How well it ranks similar crystals hasn't been tested.", "Spin–orbit coupling is left out, which can move the gradients at and beside Au, Sn and Te. In our tests it moved some heavy elements' by next to nothing, and Bi's in Bi₂Se₃ by over half.", "Where the asymmetry is near 1, the signs and Vzz's axis say little.", "The remaining notes are on the crystal's structure and ground state.", "The ground state's two gaps alone don't show whether spin–orbit coupling has inverted the bands.", "Without spin–orbit coupling, a narrow gap in r²SCAN+rVV10 of a compound of Sb, Te, Hg or Tl can be too wide as well as too narrow."], "values": {"sites": {"Sn": {"isomer_shift_mm_per_s": 1.95, "quadrupole_splitting_mm_per_s": 0.1, "Vzz_1e21_V_per_m2": 1.0, "asymmetry": 0.99}}}, "structure": {"cell": {"a": 7.363, "b": 8.464, "c": 8.786}, "sites": [["Ba", "2a", 0, 0, 0], ["Au", "4j", 0, 0.5, 0.167], ["Sn", "2c", 0, 0, 0.5], ["Te", "8k", 0.2199, 0.1892, 0.3184]], "relaxed_in": "r²SCAN+rVV10", "starting_structure": "a calculated one from the Alexandria database"}, "ground_state": {"method": "r²SCAN+rVV10", "program": "dft", "energy_above_hull_meV_per_atom": 37, "magnetic_order": "none"}, "notes_on_the_results": {"notes": ["At Sn the asymmetry is so near 1 that the quadrupole splitting and Vzz have no sign.", "By Löwdin's projections, Sn's valence shell holds 1.40 s and 2.26 p electrons, of which the p orbital along the axis of Vzz holds 0.75 electrons, and the two across it 0.76 each on average. These counts move charge from anions to cations, so they compare only between sites with like neighbours, and to about 0.03 electron. In our tests an imbalance of under 0.2 electron followed the gradient poorly. In a few test crystals an s electron was worth about +3.6 mm/s of shift, and a p electron −0.4."]}, "run_times": {"this_property": ["r²SCAN+rVV10 single point with electric field gradients (8 atoms, 7×7×7 k-mesh): 14 s on 16 vCPUs (AMD EPYC).", "r²SCAN+rVV10 single point (8 atoms, 7×7×7 k-mesh): 20 s on 16 vCPUs (AMD EPYC).", "Together these used 9.1 vCPU-minutes."]}}